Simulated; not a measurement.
{"formula": "Y5Pd2Ag", "space_group": "I4/mcm", "property": "plasma frequency and Fermi velocity", "method": {"name": "r²SCAN", "program": "The DFT code and BoltzTraP2 26.3.1", "known_error": "In our tests on 28 metals, its plasma frequencies missed the measured ones by 13% in the median and were mostly too high, most of all in the magnets Fe and FeSn, at 1.7 and 2.6 times the measured."}, "notes": ["BoltzTraP2 interpolated the bands from 851 irreducible k-points. The sums over the Fermi surface are at 300 K, without spin–orbit coupling. The plasma frequency is Drude's, unscreened. All electrons are taken to have one mean free path λ, which isn't calculated. Correlations that make electrons heavier are left out.", "These are the figures of the magnetic order that is given, and can change much with that order."], "caution": "The crystal's structure or ground state is in some doubt; see the notes after the results.", "values": {"plasma_frequency_eV": 2.01, "rms_fermi_velocity_1e5_m_per_s": 2.16, "resistivity_times_mean_free_path_1e-16_ohm_m2": 28.9, "lowest_plasma_frequency_eV": 1.91, "highest_plasma_frequency_eV": 2.19, "resistivity_times_mean_free_path_along_best_axis_1e-16_ohm_m2": 25.8, "resistivity_times_mean_free_path_along_worst_axis_1e-16_ohm_m2": 30.8, "spin_polarisation_of_current_percent": 2}, "structure": {"cell": {"a": 7.814, "c": 13.311}, "sites": [["Y", "4c", 0, 0, 0], ["Y", "16l", 0.1607, 0.6607, 0.1417], ["Pd", "8h", 0.3665, 0.8665, 0], ["Ag", "4a", 0, 0, 0.25]], "relaxed_in": "r²SCAN", "starting_structure": "a calculated one from the Alexandria database"}, "ground_state": {"method": "r²SCAN", "program": "dft", "energy_above_hull_meV_per_atom": 20, "magnetic_order": "ferromagnetic"}, "notes_on_the_results": {"notes": ["The plasma frequency is 1.91 eV in the ab plane and 2.19 along c, with a root mean square of 2.01.", "The resistivity times λ is 30.8 × 10⁻¹⁶ Ω m² in the ab plane and 25.8 along c, with a harmonic mean of 28.9.", "The mean plasma frequency is 1.43 eV for the majority spin and 1.40 eV for the minority spin, which add in squares. In these sums the two spins have 0.42 and 0.42 states per eV and atom, with root-mean-square velocities of 2.18 and 2.13 × 10⁵ m/s. With one relaxation time, the current's spin polarisation is 2%, in favour of the majority spin.", "The remaining notes are on the crystal's structure and ground state.", "DFT often gives a metal weak moments that the real one lacks, so this one's may not be real."]}, "run_times": {"this_property": ["r²SCAN single point with band energies, 11 runs (16 atoms, 245 k-points, spin-polarised): from 32 s (bands at 27 k-points) to 2.0 min (bands at 320 k-points) on 16 vCPUs (AMD EPYC), summing to 14 min.", "BoltzTraP2, band interpolation and Boltzmann transport, 5 runs (16 atoms): from 4 s (21 bands, 27 irreducible k-points) to 14 s (22 bands, 851 irreducible k-points) on 4 vCPUs (Intel Xeon), summing to 32 s.", "Together these used 3.9 vCPU-hours."]}}